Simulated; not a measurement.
{"title": "A matched pair for the selective deposition of Mo: MoCl₅, with Hacac as the inhibitor, on Mo(110) and on AlN", "precursor": "MoCl₅ [molybdenum pentachloride]", "inhibitor": "Hacac [acetylacetone (enol)]", "co-reactant": "H₂ [hydrogen]", "series": ["Selective deposition: MoCl₅ [molybdenum pentachloride], after each inhibitor, on two surfaces. The first is bare Mo(110), and the second is AlN(0001), with NH₂ on three in four of the top Al atoms and NH₃ on the rest", "Selective deposition: MoCl₅ [molybdenum pentachloride], after Hacac [acetylacetone (enol)], on two surfaces. The first is bare Mo(110), and the second is each member in turn"], "method": "Plane-wave PAW DFT, on periodic slabs. Learned potentials quenched any glass and proposed the poses and paths, and r²SCAN+rVV10 refined the lowest, so it gives the structures, bond lengths and charges. The other functionals' energies are single points on those structures, with hybrids only where the slab has a gap. A lower pose or path may exist, and only a few sorts of first reaction were searched. On a layer those were up to three sorts at what is left of the surface, and one attack on the inhibitor.", "known_errors": "Such calculations failed our test of whether they predict a measured selectivity. A kinetic rule, which we fixed beforehand, turned their energies into a call of growth on one surface, on the other, or with no selectivity. It was right for 22 of 50 published cases (44%), where always saying “no selectivity” is right for 25. Of the 25 selective cases it got 6 and had 3 backwards, and it called 9 of the other 25 selective. Where all the functionals agreed it was right for 19 of 38. On 24 further cases it got 11, as does that same guess. This tests the slabs, the energies and that rule together, and says nothing of any one energy's accuracy. The simpler comparisons of rates that are given here weren't tested themselves, and neither they nor the methods' agreement should be read as a forecast of whether or where a film grows. Each surface is one small, ideal patch, which is taken to stay as it is. A rate is that of the most reactive site that was found, however scarce, so a face with few such sites can seem as reactive as one with many. Steps, grain boundaries, dirt, later reactions, the precursor's decomposition in the gas and the growth of nuclei are left out, so a ratio of first steps' rates isn't a film's selectivity. This method's transition states missed our check against measurements: r²SCAN+rVV10 put 18 of 19, mostly of small molecules on silicon and metals, lower against the gas than experiments do, and was off by 0.38 eV on average (76% of their mean size, or 3.7 decades in a rate at 250 °C), and rev-vdW-DF2 by 0.30 eV (59%). A second check judged r²SCAN+rVV10's mean errors by pass marks that we fixed beforehand. Its measurements are mostly of small molecules, and its desorptions mostly of weakly bound ones, near 200 K. The 55 free-energy barriers to desorption from metals were 22% off, mostly too high, which passes, but is no better than guessing one value for all (rev-vdW-DF2 was 30% off, mostly too low, and misses). Without Au and Ag r²SCAN+rVV10's error is 32%, which would miss. The 31 on bare oxides and graphite were 18% off, which passes (rev-vdW-DF2 was 29% off, and misses). The 20 prefactors of desorption were 1.5 decades off, mostly too high, which only just passes, but is no better than guessing one value for all. The 16 free-energy barriers to a first reaction on metals were 26% off, mostly too low, which misses (rev-vdW-DF2 was 26% off, mostly too low, and misses). The 14 free-energy barriers to a layer's decomposition on metals were 51% off, mostly too high, which misses, and is no better than guessing one value for all (rev-vdW-DF2 was 50% off, and misses). The worst was four times too high, in a perfect layer that left its fragments no free site, and 3 more layers gave no value. The 10 chances that a precursor reacts at a collision were 4.2 decades off, too high in 8, which misses, and is no better than guessing one value for all (rev-vdW-DF2 was 4.0 decades off, too high in 8, and misses). About half of those references are our estimates from the dose that saturates a face, whereas the calculation is for its best site. The 12 chances that H₂ or CH₄ reacts at a collision with a metal were 1.6 decades off, too high in 12, which passes (rev-vdW-DF2 was 1.0 decades off, too high in 10, and passes). The 43 full layers' densities were 27% off, which misses. On metals the outcome was right for 42 of 43 molecules that react on heating, and 18 of 27 that leave whole, which misses. Another 5 of its slowest cases hadn't ended. No rate was checked for a precursor of Mo, Ru or Hf, on a native oxide, or for any precursor on a layer.", "definitions": "Energies are electronic ones, in eV, with no zero-point term. A binding energy, a top and a reaction energy count from the surface and the molecule apart, and are negative where they lie lower. A reaction's top is its highest saddle, or what stands in for one, and its products may lie higher still. Its barrier is that top above the whole molecule's bound state, as it's given. No barrier was searched between that state and the gas or a path's start, so the desorption barrier is taken as the binding's size. A reaction's values are those of the site where its path was followed, and its product may lie lower at another. A table of the fastest reaction's rates takes each method's own fastest at each temperature. Where an earlier saddle is given, though, it does lie between the gas and the bound state, and the top is the highest after it. But on a layer each reaction's way in from the gas was followed too, and gives the top where it's the harder step. A layer's loss counts from the intact layer, with any co-reactant apart. It's that of one of the better-held molecules, so a weaker one may go sooner, and the last ones later. A method that has no value for it is given r²SCAN+rVV10's in the fates. Those and the uptakes are a freshly dosed layer's, before any co-reactant. A star marks what is bound to the surface, and ·H a molecule or ligand that has taken up a hydrogen.", "rates": {"about": "Rates are by transition-state theory, from each named method's energies on r²SCAN+rVV10's structures, with a value for each temperature. The spread is the range of the methods' logarithms. rev-vdW-DF2 and optB88-vdW are close kin, so their agreement shows little. Gases are ideal, with their translation, rigid rotation, symmetry number and spin. Calculated vibrations are r²SCAN+rVV10's harmonic ones, of the whole molecule and of the surface's light atoms that it engages. A small imaginary one counts as real, and any under 50 cm⁻¹ is raised to that. Vibrations from the clean face are r²SCAN+rVV10's harmonic ones for the same sort of state without the inhibitor, so they leave out any entropy that crowding takes. Estimated vibrations come from a rule of ours, which turns a gas's rigid motions into soft vibrations and is fitted to calculated ones, so their prefactors are only typical ones. On 919 calculated states, most of them outside that fit, it misses the free energy's thermal part by 12% on average (about 13-fold in a rate at 280 °C), and by far more with bulky ligands, so it's shifted to match a like calculated state where there is one. Every site is taken to cover 0.2 nm², to match the calculated one, to ignore its neighbours and to trap each molecule that strikes it while it's empty. Desorption follows from that by detailed balance. Where an earlier saddle lies between the gas and the bound molecule, desorption has to cross that too. “At once” marks a constant over kT/h, about 10¹³ s⁻¹, where this theory fails and no spread is given. A reaction's rate is how fast an unreacted site is converted for good, if that were its only reaction. A product can fall back until its by-product leaves, or until a further step uses it up, which is assumed to take a second. Only the time that a site spends unreacted is counted, so a rate can exceed that step's. A reaction with no barrier, whose product lies below the bound molecule, is taken straight from the gas, with no wait as that molecule, so its rate is an upper limit. A layer's group that leaves as a molecule counts as lost only once it's in the gas. An H atom that splits off an arriving molecule on a metal is assumed not to return. The rate includes the wait for a molecule, so it can't exceed the collisions, and methods that all reach that limit may still differ on the barrier. Tunnelling, other conformers and a weakly bound molecule's free gliding are left out, so the spread isn't the whole error. These are single steps on an ideal face, and not rates of growth.", "celsius": [250, 400, 550], "pressures_Pa": {"precursor": 10, "inhibitor": 100, "co-reactant": 100}}, "surfaces": {"Mo(110)": {"is": "bare Mo(110)", "work_function_eV": {"r²SCAN+rVV10": 4.74}}, "AlN": {"is": "AlN(0001), with NH₂ on three in four of the top Al atoms and NH₃ on the rest", "note": "The slab is undoped, so the field of the crystal's spontaneous polarisation isn't screened by carriers. Its lowest empty level lies at its back, which narrows its gap and can take an adsorbate's electron.", "slab's_band_edges_from_the_vacuum_eV": {"r²SCAN+rVV10": {"highest_filled": -5.23, "lowest_empty": -2.35}, "HSE06-D3(BJ)": {"highest_filled": -5.87, "lowest_empty": -2.41}}}}, "precursor_on_the_clean_surfaces": {"Mo(110)": {"cell": "1.12 nm², 64 atoms before the gas, 3×3 k-points and 510 eV", "doubts": ["Some of these results are doubtful; see the notes after them."], "whole_molecule": {"held_by": "4 bonds between its Mo and the face's Mo and 8 bonds between its Cl and the face's Mo", "shortest_distances_Å": {"its Mo to the face's Mo": 2.58, "its Cl to the face's Mo": 2.41}, "its_most_stretched_bond": "Mo–Cl, by 16%", "bader_charge_of_the_bound_molecule_e": -1.8, "binding_energy_eV": {"r²SCAN+rVV10": -6.78, "rev-vdW-DF2": -6.31, "optB88-vdW": -6.23, "spread": "0.55 eV (8%)"}, "vibrations": "calculated", "desorption": {"log10_prefactor_per_second_at_400_C": 17.4, "log10_rate_constant_per_second": {"r²SCAN+rVV10": [-46.6, -32.3, -23.3], "rev-vdW-DF2": [-42.0, -28.8, -20.4], "optB88-vdW": [-41.3, -28.2, -19.9], "spread": [5.3, 4.1, 3.4]}}}, "fastest_reaction_by_r²SCAN+rVV10_at_400_C": {"equation": "MoCl₅ → MoCl₄* + Cl*", "doubts": ["Some of these results are doubtful; see the notes after them."], "sort": "scission of its Mo–Cl bond", "bader_charge_of_the_gas's_atoms_at_its_end_e": -2.19, "reaction_energy_eV": {"r²SCAN+rVV10": -7.56, "rev-vdW-DF2": -6.98, "optB88-vdW": -6.85, "spread": "0.71 eV (9%)"}, "vibrations": "calculated", "notes_on_the_results": {"doubts": ["No barrier was found on the path to its product, so its rate is an upper limit."]}}, "notes_on_the_results": {"doubts": ["The search for poses also met a reacted state (MoCl₅ → MoCl₃* + Cl* + Cl*) at about -7.7 eV in r²SCAN+rVV10, below the bound molecule and every product on the surface that is given. No path to it is given, so the molecule may be held more firmly than these values and rates suggest."]}}, "AlN": {"cell": "1.00 nm², 144 atoms before the gas, 1×1 k-points and 510 eV", "doubts": ["Some of these results are doubtful; see the notes after them."], "whole_molecule": {"held_by": "1 bond between its Mo and the face's N and 9 hydrogen bonds between its Cl and the face's H", "shortest_distances_Å": {"its Mo to the face's N": 1.83, "its Cl to the face's H": 1.93}, "its_most_stretched_bond": "Mo–Cl, by 9%", "bader_charge_of_the_bound_molecule_e": -0.87, "binding_energy_eV": {"r²SCAN+rVV10": -1.38, "rev-vdW-DF2": -1.12, "optB88-vdW": -1.27, "HSE06-D3(BJ)": -1.76, "spread": "0.64 eV (46%)"}, "vibrations": "calculated"}, "fastest_reaction_by_r²SCAN+rVV10_at_400_C": {"equation": "N–H* + MoCl₅ → N–MoCl₄* + HCl", "doubts": ["Some of these results are doubtful; see the notes after them."], "sort": "exchange of its Cl with the face's N–H", "lengths_at_its_top_Å": {"N–H, parting": 1.05, "Mo–Cl, parting": 2.37, "Mo–N, forming": 1.94}, "reaction_energy_with_the_by_product_in_the_gas_eV": {"r²SCAN+rVV10": -1.78, "rev-vdW-DF2": -1.54, "optB88-vdW": -1.69, "HSE06-D3(BJ)": -2.24, "spread": "0.70 eV (39%)"}, "desorption_barrier_of_the_by_product_eV": {"r²SCAN+rVV10": 0.43, "rev-vdW-DF2": 0.4, "optB88-vdW": 0.47, "HSE06-D3(BJ)": 0.43, "spread": "0.07 eV (16%)"}, "vibrations": "calculated", "log10_prefactor_per_second_at_400_C": 13.7, "notes_on_the_results": {"doubts": ["Its path starts from a form in which a proton has moved. The one way there that DFT traced has a saddle above the rest of its path, at about -0.19 eV in r²SCAN+rVV10. The bound molecule lies behind that too, so it counts in the rate from the gas, but not in the barrier from there. Another way might be lower."]}}, "other_reactions": [{"equation": "MoCl₅ → MoCl₄(NH)* + Cl*, with what it took from the face in brackets", "doubts": ["Some of these results are doubtful; see the notes after them."], "r²SCAN+rVV10": {"reaction_energy_eV": -2.83}, "notes_on_the_results": {"doubts": ["Its reaction energy is that of a lower form of the product, to which no way was calculated."]}}], "notes_on_the_results": {"doubts": ["2 of the face's protons moved to, or well towards, another atom under the bound molecule. The binding includes that, and no barrier to it was searched for."]}}}, "inhibitor_on_the_clean_surfaces": {"Mo(110)": {"cell": "1.12 nm², 64 atoms before the gas, 3×3 k-points and 540 eV", "whole_molecule": {"held_by": "2 bonds between its O and the face's Mo and 6 bonds between its C and the face's Mo", "shortest_distances_Å": {"its O to the face's Mo": 2.04, "its C to the face's Mo": 2.22}, "its_most_stretched_bond": "C–O, by 10%", "bader_charge_of_the_bound_molecule_e": -1.25, "binding_energy_eV": {"r²SCAN+rVV10": -2.92, "rev-vdW-DF2": -2.55, "optB88-vdW": -2.43, "spread": "0.49 eV (17%)"}, "vibrations": "calculated", "desorption": {"log10_prefactor_per_second_at_400_C": 20.0, "log10_rate_constant_per_second": {"r²SCAN+rVV10": [-8.1, -1.8, 2.1], "rev-vdW-DF2": [-4.5, 1.0, 4.4], "optB88-vdW": [-3.3, 1.9, 5.2], "spread": [4.8, 3.7, 3.1]}}}, "fastest_reaction_by_r²SCAN+rVV10_at_400_C": {"equation": "Hacac → C₅H₇O₂* + H*, by C–H scission", "doubts": ["Some of these results are doubtful; see the notes after them."], "sort": "scission of one of its C–H bonds", "lengths_at_its_top_Å": {"C–H, parting": 1.49}, "bader_charge_of_the_gas's_atoms_at_its_end_e": -1.76, "reaction_energy_eV": {"r²SCAN+rVV10": -3.53, "rev-vdW-DF2": -3.11, "optB88-vdW": -3.0, "spread": "0.53 eV (15%)"}, "vibrations": "calculated", "log10_prefactor_per_second_at_400_C": 13.3, "notes_on_the_results": {"doubts": ["Its reaction energy is that of a lower form of the product, to which no way was calculated."]}}, "other_reactions": [{"equation": "Hacac → acac* + H*, by O–H scission", "r²SCAN+rVV10": {"reaction_energy_eV": -3.8}}]}, "AlN": {"cell": "1.00 nm², 144 atoms before the gas, 1×1 k-points and 540 eV", "whole_molecule": {"held_by": "no bond or hydrogen bond, going by distances", "shortest_distances_Å": {"its H to the face's H": 2.29}, "bader_charge_of_the_bound_molecule_e": -0.01, "binding_energy_eV": {"r²SCAN+rVV10": -0.62, "rev-vdW-DF2": -0.52, "optB88-vdW": -0.71, "HSE06-D3(BJ)": -0.58, "ωB97M-V": -0.68, "spread": "0.19 eV (31%)"}, "vibrations": "calculated", "desorption": {"log10_prefactor_per_second_at_400_C": 16.6, "log10_rate_constant_per_second": {"r²SCAN+rVV10": [11.9, 12.9, "at once"], "rev-vdW-DF2": [12.8, "at once", "at once"], "optB88-vdW": [11.0, 12.2, 13.0], "HSE06-D3(BJ)": [12.3, "at once", "at once"], "ωB97M-V": [11.3, 12.5, 13.2], "spread": [1.8, null, null]}}}, "fastest_reaction_by_r²SCAN+rVV10_at_400_C": {"equation": "Hacac → C₅H₇O₂* + H*", "doubts": ["Some of these results are doubtful; see the notes after them."], "sort": "a reaction in which its O–H bond parts", "lengths_at_its_top_Å": {"O–H, parting": 0.98, "H–N, forming": 2.0}, "bader_charge_of_the_gas's_atoms_at_its_end_e": -0.34, "reaction_energy_eV": {"r²SCAN+rVV10": -0.59, "rev-vdW-DF2": -0.48, "optB88-vdW": -0.66, "HSE06-D3(BJ)": -0.57, "ωB97M-V": -0.56, "spread": "0.18 eV (31%)"}, "vibrations": "calculated and estimated", "log10_prefactor_per_second_at_400_C": 12.9, "notes_on_the_results": {"doubts": ["A constrained structure stands in for its transition state, so its rate is rough. By r²SCAN+rVV10 at 400 °C its product mostly falls back, so its rate rests on the assumed further step, and would be higher if that is quicker."]}}, "other_reactions": [{"equation": "NH₂* + Hacac → acac* + NH₃", "doubts": ["Some of these results are doubtful; see the notes after them."], "r²SCAN+rVV10": {"reaction_energy_with_the_by_product_in_the_gas_eV": 0.7}, "notes_on_the_results": {"doubts": ["Its top is a constrained structure, and no saddle."]}}]}}, "inhibitor_layers": {"Mo(110)": {"form": "a layer of C₅H₇O₂ from Hacac, held by C–Mo and O–Mo bonds (Hacac → C₅H₇O₂* + ½ H₂)", "bonds_to_the_face": {"C–Mo": {"for_each_molecule": 4.0, "mean_Å": 2.37}, "O–Mo": {"for_each_molecule": 4.6, "mean_Å": 2.19}}, "share_of_the_face_hidden_from_above": 0.97, "widest_opening_from_above_Å": 0.9, "widest_opening_with_one_missing_Å": 2.8, "energy_of_adding_the_first_eV": {"r²SCAN+rVV10": -3.29, "rev-vdW-DF2": -3.01, "optB88-vdW": -2.99, "spread": "0.30 eV (9%)"}, "loss_by_H₂": {"equation": "C₅H₇O₂* + H₂ → Hacac + H*", "doubts": ["Some of these results are doubtful; see the notes after them."], "reaction_energy_with_the_by_product_in_the_gas_eV": {"r²SCAN+rVV10": 1.3, "rev-vdW-DF2": 1.06, "optB88-vdW": 1.21, "spread": "0.24 eV (18%)"}, "vibrations": "calculated", "log10_rate_per_molecule_per_second": {"rev-vdW-DF2": [-3.8, -2.2, -1.1], "optB88-vdW": [-4.4, -2.6]}, "notes_on_the_results": {"doubts": ["The layer is crowded, in that its weakest molecule gains 2.1 eV less than a lone one in r²SCAN+rVV10. Any one molecule's loss can relieve that, so a fast loss may only thin the layer."]}}}, "AlN": {"no_layer": "No layer was built, since by r²SCAN+rVV10 the whole molecule leaves within a second even at 100 °C, and no reaction that was found would leave a lasting product within an hour at 1 kPa and up to 400 °C."}}, "precursor_on_a_full_layer": {"Mo(110)": {"doubts": ["Some of these results are doubtful; see the notes after them."], "whole_molecule": {"held_by": "the charge that it has traded with the surface, with no bond or hydrogen bond, going by distances", "shortest_distances_Å": {"its Mo to an inhibitor's H": 2.91}, "height_of_its_Mo_above_the_undisturbed_layer's_highest_heavy_atom_Å": 2.5, "bader_charge_of_the_bound_molecule_e": -0.86, "binding_energy_eV": {"r²SCAN+rVV10": -1.92, "rev-vdW-DF2": -1.47, "optB88-vdW": -1.7, "spread": "0.45 eV (23%)"}, "vibrations": "estimated", "desorption": {"log10_prefactor_per_second_at_400_C": 16.8, "log10_rate_constant_per_second": {"r²SCAN+rVV10": [-0.3, 3.5, 5.9], "rev-vdW-DF2": [4.0, 6.9, 8.7], "optB88-vdW": [1.8, 5.2, 7.3], "spread": [3.4, 2.8]}}}, "note_on_the_rates": "They take the molecule to wait as the bound ion, whose coverage isn't known. An empty site's rate, which is an upper limit, has a log10 of -2.4 at 400 °C in r²SCAN+rVV10.", "notes_on_the_results": {"doubts": ["The bound precursor is partly or wholly an ion, with no bond to the face or the layer. Such ions repel, so this binding holds only for about one to a cell, and doesn't show that they would fill the sites. No hybrid checked that transfer of charge, which semilocal functionals tend to overstate."]}}}, "precursor_on_a_layer_with_one_molecule_missing": {"Mo(110)": {"not_searched": ["No further reaction was searched, since in the learned potential the precursor reacts freely with the face itself."], "whole_molecule": {"held_by": "bonding of its Cl to the face's Mo and bonding of its Mo to an inhibitor's O", "shortest_distances_Å": {"its Cl to the face's Mo": 2.42}, "height_of_its_Mo_above_the_undisturbed_layer's_highest_heavy_atom_Å": 0.4, "bader_charge_of_the_bound_molecule_e": -1.38, "binding_energy_eV": {"r²SCAN+rVV10": -3.76, "rev-vdW-DF2": -2.92, "optB88-vdW": -3.13, "spread": "0.84 eV (22%)"}, "vibrations": "estimated", "desorption": {"log10_prefactor_per_second_at_400_C": 18.1, "log10_rate_constant_per_second": {"r²SCAN+rVV10": [-16.9, -9.0, -4.1], "rev-vdW-DF2": [-8.8, -2.8, 1.0], "optB88-vdW": [-10.8, -0.3]}}}, "fastest_reaction_by_r²SCAN+rVV10_at_400_C": {"equation": "MoCl₅ → MoCl₄* + Cl*", "doubts": ["Some of these results are doubtful; see the notes after them."], "sort": "scission of its Mo–Cl bond", "lengths_at_its_top_Å": {"Mo–Cl, parting": 3.25}, "reaction_energy_eV": {"r²SCAN+rVV10": -3.27, "rev-vdW-DF2": -2.59, "optB88-vdW": -2.67, "spread": "0.68 eV (21%)"}, "vibrations": "from the clean face and estimated", "log10_prefactor_per_second_at_400_C": 13.2, "notes_on_the_results": {"doubts": ["By r²SCAN+rVV10 at 400 °C its product mostly falls back, so its rate rests on the assumed further step, and would be higher if that is quicker, as when its parts move apart on the metal or one of them desorbs.", "Its saddle wasn't followed down to the reactants and the products."]}}}}, "comparison": {"about": "These are calculated steps on ideal slabs, and no forecast of whether or where a film grows, even where the methods agree. A rule that we built on such steps called 22 of 50 published cases of selective deposition rightly (44%), where always saying “no selectivity” gets 25. What follows comes from the same states as the rates above. The precursor's uptake is how often an empty site gains it for at least a second. Where the bound molecule stays that long, every collision is assumed to count, less any that a calculated saddle before that state turns back. Otherwise it's the collisions times the chance of its likeliest reaction that leaves its central atom there. It has a range where a product can fall back or carry that atom off, or where the whole molecule, if it ignored its neighbours, would fill most sites but leaves within a second, as the further step that uses that state up takes a second or no time. Where r²SCAN+rVV10 has a by-product leave within that second, its calculated exit is the further step, and gives no range. By our own criterion the inhibitor stays where a lone molecule takes the layer's form within 100 s at 100 Pa, and then can't return to the gas within a second. A form that loses an H to a metal, or an acidic one to a bare metallic nitride's N or a metal's adsorbed O (whose hop to the metal is assumed), stays instead unless it's over 0.2 eV uphill in free energy, with that H adsorbed or gone as H₂ at 0.1 Pa, and always where we lack the H's energy. The layer is then taken to be complete, unless heat removes one of its molecules, or takes one over the top of a scission on a metal (other than a β hydrogen's), within a second, which may only thin it, and the precursor then has no rate. Nor has it where a form that wouldn't last crosses such a top, or loses one of two fragments other than H, sooner than it returns to the gas. Otherwise, where no form stays the surface is taken to be clean, though a few molecules may still break there, and where only another form does, whose layer wasn't calculated, the precursor has no rate. A layer is full by our own cut-off on what a further molecule gains, and a missing molecule's site is as it was before the inhibitor came. Further bonds, cross-links and reactions of a molecule's leftover ligands are left out, and only a few sorts of loss were searched. A form that has given off a by-product is assumed not to return, though on a hydroxylated oxide it might, by taking a neighbouring OH's proton.", "the_inhibitor's_fate": {"Mo(110)": {"note": "These leave out its decomposition, which has no calculated rate.", "r²SCAN+rVV10": ["stays unless it decomposes", "stays unless it decomposes", "stays unless it decomposes"], "rev-vdW-DF2": ["stays unless it decomposes", "stays unless it decomposes", "stays but may not fill its layer"], "optB88-vdW": ["stays unless it decomposes", "stays unless it decomposes", "stays unless it decomposes"]}, "AlN": {"r²SCAN+rVV10": ["reacts too slowly to stay", "reacts too slowly to stay", "reacts too slowly to stay"], "rev-vdW-DF2": ["reacts too slowly to stay", "reacts too slowly to stay", "reacts too slowly to stay"], "optB88-vdW": ["reacts too slowly to stay", "reacts too slowly to stay", "reacts too slowly to stay"], "HSE06-D3(BJ)": ["reacts too slowly to stay", "reacts too slowly to stay", "reacts too slowly to stay"], "ωB97M-V": ["reacts too slowly to stay", "reacts too slowly to stay", "reacts too slowly to stay"]}}, "log10_of_the_precursor's_uptake_on_Mo(110)_over_that_on_AlN": {"without the inhibitor": {"r²SCAN+rVV10": [3.8], "rev-vdW-DF2": [4.6, 4.7, 4.7], "optB88-vdW": [3.4]}}, "at_400_C": {"without the inhibitor": "By r²SCAN+rVV10, on Mo(110) the precursor binds by 6.8 eV and stays, and is assumed to be taken up at every collision, which is an upper limit, as any barrier on its way in is left out. On AlN the precursor is taken up by reacting (N–H* + MoCl₅ → N–MoCl₄* + HCl), at about 10^1 s⁻¹. On AlN that reaction may have an easier way than the one that is given, so the rate may be too low. Its calculated uptake is at least tenfold faster on Mo(110) by all 3 methods. It's over 1 s⁻¹ on both by r²SCAN+rVV10 and optB88-vdW."}}, "run_times": {"about": "Measured hours of all the calculations that this pair draws on, most of which other records share. A card is a GPU.", "programs": ["dft", "dft", "PET-MAD-S 1.6.0", "simple-dftd3 1.7"], "r²SCAN+rVV10": {"core_hours": 1225.33}, "rev-vdW-DF2": {"core_hours": 119.54}, "optB88-vdW": {"core_hours": 118.37}, "HSE06-D3(BJ)": {"core_hours": 1.95, "card_hours": 0.1}, "ωB97M-V": {"core_hours": 0.24, "card_hours": 0.06}, "searches, and other runs": {"core_hours": 343.97, "card_hours": 0.19}}}